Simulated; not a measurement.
{"material": "amorphous SiO₂/largely crystalline HfO₂ with an oxide layer of Ge, at 3.6×10¹⁴ cations/cm²", "family": "thinner and thicker dipole layers between amorphous silica and largely crystalline hafnia", "design": {"dopant": "Ge", "codopant": null, "share": 50, "cations": 4}, "added_cations_1e14_per_cm2": {"Ge": 3.63}, "method": "Learned potentials made this structure. NEP89 quenched the two films, and PET-MAD relaxed them, and then, with every mass set to 25 u, melted the middle of the stack at 5000 K, held it at 3200 K for 4.5 ps, cooled it to 1400 K in 9 ps and then to 100 K, and relaxed it. r²SCAN at 500 eV (PAW, Γ point, dipole correction) then relaxed it for up to 12 steps, towards 0.12 eV/Å. Atoms tagged 0 stayed where the potentials put them, and those tagged 2 moved as one body. The undoped stacks' and crystalline oxides' values were calculated beforehand in the DFT code, with the same PAW files. A threshold shift is the vacuum step of a blank, which is the same stack with a layer of HfO₂, less this stack's. The blank's layer has as many cations as this one. What HSE06 adds to the blank is taken from a blank with eight. No cell was tested for whether bonds still join the silica to the hafnia.", "check_against_measurements": "At this dose the method failed its check. With La, Al and Y, mean shifts from the blank were 0.165 V off, where predicting no shift gives 0.166, though the three came out in the measured order. From the stack with no layer, which wasn't the check's zero, they were 0.05 V off. The measured values were interpolated or scaled from other doses, and the other elements and quantities are unchecked at this one. No measured shift was compared for Ge.", "limits": "There is no silicon channel, gate metal or fixed charge, and the layer was put at the interface by hand. The potentials have no explicit long-range electrostatics. PET-MAD's energies favour large dipoles more than r²SCAN's do, so it probably exaggerates differences between layers. The slab's free faces can set its gap. The melt's height is fixed by an assumed volume for each oxide, which the added thickness mostly repeats.", "note": "This is one small glass. Its step scatters from glass to glass by 0.6 to 1.2 V, depending on the layer, so only the mean of many is a prediction. A state's shares are as the DFT code divides it among the atoms, and another division would give other shares.", "zero_of_the_shifts": "The blank only adds HfO₂ to HfO₂, which should shift nothing, yet its vacuum step lies 0.21 ± 0.05 V from that of the stack with no layer, for an unknown cause. So the zero of these shifts is unsure by about that much, and those from the blank were mostly more negative than the measured ones.", "threshold_shift_of_all_cells_V": {"mean": 0.013, "standard_error": 0.075, "cells": 125, "mean_from_the_stack_with_no_layer": 0.232}, "r2SCAN": {"vacuum_step_hafnia_less_silica_eV": -0.422, "slab_gap_eV": 4.273, "highest_filled_state_shares": {"Si": 0.0, "O": 0.95, "Hf": 0.05, "Ge": 0.0}, "lowest_empty_state_shares": {"Si": 0.04, "O": 0.54, "Hf": 0.24, "Ge": 0.18}, "threshold_shift_V": -0.076, "largest_force_left_eV_per_angstrom": 0.097, "dopants": {"Ge": {"effective_coordination_number": 4.2, "oxygen_bond_angstrom": 1.78, "share_of_its_oxygens_on_Si": 0.62, "share_of_its_oxygens_on_Hf": 0.38}}, "Si_O_Si_bridges": 39, "oxygens_on_one_Si": 18, "O_O_bonds": 0}, "structure_from_the_learned_potentials": {"cell_angstrom": [10.5, 10.5, 29.0], "elements": "Si O O Si Si Si Si O O Si Si O Si O O O O O O Si O O Si O O O O Si O Si O Si O O O O O O Si O O O Si O Si O Si Si O Si O Si Si O O Si O O O O O O O Si O Si O O O O O O O O O O Hf O O O O O O Hf Hf O Hf Hf Hf Hf O Hf O O Hf Hf Hf O O O O O O Hf Hf O O O O O O O Hf O O Hf O O O O O Hf O Hf O O O O O O O Hf O Hf O Hf Hf O O O Hf O Hf Hf Ge O Ge Ge O O O O O Ge O O", "tags": "111001111100101010001101100110101000101010111000011100101001101101110101111211211211111112111211211121221121112122111221211122121221121121112211111111111111", "positions_angstrom": [[3.446, 10.112, 13.593], [5.708, 2.382, 9.656], [3.662, 7.844, 11.54], [3.596, 3.694, 6.736], [5.059, 10.08, 8.556], [6.038, 5.42, 13.787], [3.024, 4.967, 16.764], [3.757, 0.786, 14.679], [8.896, 3.067, 13.269], [2.499, 7.311, 14.91], [6.963, 6.134, 8.323], [6.933, 4.547, 8.614], [9.85, 0.572, 11.389], [4.485, 0.013, 5.346], [3.152, 8.738, 14.403], [4.47, 0.942, 7.86], [2.35, 0.141, 12.515], [0.477, 1.61, 8.003], [4.698, 9.013, 7.408], [1.615, 8.083, 7.195], [3.114, 2.596, 12.76], [10.27, 5.822, 9.462], [4.222, 6.594, 6.689], [0.125, 4.207, 11.569], [7.698, 3.754, 10.832], [10.227, 4.294, 7.345], [6.672, 10.283, 8.722], [4.823, 8.961, 11.415], [0.883, 3.246, 14.024], [5.058, 1.201, 6.343], [9.088, 8.054, 14.416], [3.952, 9.093, 5.944], [10.04, 10.44, 9.881], [4.401, 7.62, 5.408], [2.312, 8.982, 5.986], [0.42, 6.954, 7.122], [3.694, 7.599, 20.2], [8.428, 6.353, 7.621], [4.187, 2.964, 9.686], [5.656, 6.439, 7.431], [0.666, 1.617, 11.465], [4.059, 3.789, 8.284], [2.275, 1.558, 11.688], [3.118, 1.825, 10.293], [7.092, 3.21, 9.427], [4.502, 2.638, 5.892], [7.608, 0.792, 7.824], [0.862, 3.185, 7.82], [8.03, 2.126, 8.695], [7.159, 7.068, 11.343], [5.731, 7.222, 17.528], [0.816, 4.897, 10.286], [9.959, 5.845, 7.861], [2.048, 3.235, 6.72], [8.709, 7.269, 11.7], [10.395, 0.1, 8.257], [6.935, 6.83, 9.764], [1.39, 3.783, 9.247], [3.802, 5.15, 6.088], [4.502, 9.709, 10.009], [4.771, 9.956, 12.692], [8.996, 0.065, 7.394], [9.977, 5.544, 13.663], [4.516, 3.459, 12.402], [0.916, 9.347, 7.996], [10.282, 4.043, 13.142], [8.329, 1.223, 11.336], [6.325, 8.433, 11.554], [6.688, 1.162, 6.508], [4.264, 4.036, 10.913], [2.917, 7.122, 7.604], [6.556, 5.943, 12.338], [3.816, 10.299, 19.624], [1.42, 0.883, 19.44], [3.474, 8.982, 17.314], [6.81, 0.355, 23.654], [2.308, 2.581, 15.237], [2.552, 6.313, 13.621], [8.739, 6.132, 22.014], [3.582, 4.822, 18.28], [9.84, 2.409, 18.382], [10.004, 4.091, 21.273], [3.896, 3.762, 15.987], [8.59, 10.113, 14.508], [5.58, 0.448, 15.771], [9.386, 1.302, 15.505], [2.64, 0.136, 17.91], [10.18, 7.905, 16.726], [0.244, 2.45, 20.251], [5.337, 5.932, 22.524], [9.125, 10.382, 19.052], [5.619, 2.457, 20.812], [4.06, 2.628, 19.504], [3.65, 9.523, 22.482], [7.154, 0.07, 19.011], [10.348, 6.005, 20.613], [7.676, 7.71, 21.308], [9.223, 7.707, 19.891], [9.005, 9.618, 16.478], [6.644, 9.159, 15.211], [6.722, 4.933, 23.498], [3.179, 6.428, 16.107], [0.442, 7.633, 21.778], [5.57, 9.974, 22.464], [7.215, 6.045, 18.655], [6.627, 8.656, 19.709], [7.483, 2.798, 21.565], [8.947, 5.155, 19.099], [7.091, 0.965, 14.335], [9.13, 4.052, 16.212], [2.061, 2.595, 21.399], [6.436, 6.154, 20.594], [2.814, 0.667, 21.227], [6.135, 8.002, 22.634], [5.87, 6.635, 14.823], [7.966, 2.833, 15.275], [0.324, 6.413, 17.872], [6.455, 0.387, 20.847], [4.695, 4.219, 21.501], [6.46, 2.002, 18.973], [3.583, 6.663, 23.026], [2.902, 4.209, 20.275], [1.583, 4.223, 16.461], [10.127, 0.648, 17.323], [8.618, 9.389, 21.925], [9.962, 0.923, 21.369], [5.998, 10.023, 17.534], [8.974, 2.519, 23.604], [8.146, 7.024, 16.892], [1.91, 5.758, 20.992], [4.53, 1.409, 22.051], [4.692, 8.501, 18.778], [6.406, 2.176, 16.396], [8.252, 1.048, 22.485], [0.994, 7.642, 15.313], [10.21, 9.423, 20.7], [8.376, 4.174, 22.699], [1.462, 1.329, 16.505], [0.792, 9.458, 17.622], [6.364, 4.53, 17.939], [2.533, 7.79, 21.782], [1.528, 9.722, 21.53], [10.307, 4.448, 17.694], [5.061, 3.047, 17.744], [2.256, 6.963, 12.031], [1.168, 3.993, 19.229], [7.586, 2.583, 12.106], [6.668, 7.598, 16.049], [9.717, 10.252, 12.792], [0.75, 7.827, 12.263], [2.07, 5.775, 10.792], [6.964, 4.294, 14.409], [4.62, 4.668, 13.444], [9.8, 7.208, 13.069], [5.857, 2.509, 12.492], [4.077, 1.317, 17.076]]}, "structure_after_r2SCAN": {"cell_angstrom": [10.5, 10.5, 29.0], "elements": "Si O O Si Si Si Si O O Si Si O Si O O O O O O Si O O Si O O O O Si O Si O Si O O O O O O Si O O O Si O Si O Si Si O Si O Si Si O O Si O O O O O O O Si O Si O O O O O O O O O O Hf O O O O O O Hf Hf O Hf Hf Hf Hf O Hf O O Hf Hf Hf O O O O O O Hf Hf O O O O O O O Hf O O Hf O O O O O Hf O Hf O O O O O O O Hf O Hf O Hf Hf O O O Hf O Hf Hf Ge O Ge Ge O O O O O Ge O O", "tags": "111001111100101010001101100110101000101010111000011100101001101101110101111211211211111112111211211121221121112122111221211122121221121121112211111111111111", "positions_angstrom": [[3.465, 10.391, 13.559], [5.736, 2.395, 9.682], [3.76, 7.882, 11.615], [3.596, 3.694, 6.736], [5.059, 10.08, 8.556], [6.157, 5.843, 13.661], [3.283, 5.393, 16.555], [3.899, 1.088, 14.569], [8.925, 3.441, 13.269], [2.41, 7.656, 14.92], [6.963, 6.134, 8.323], [6.933, 4.547, 8.614], [9.972, 0.791, 11.322], [4.485, 0.013, 5.346], [2.976, 9.077, 14.342], [4.47, 0.942, 7.86], [2.389, 0.502, 12.532], [0.477, 1.61, 8.003], [4.698, 9.013, 7.408], [1.615, 8.083, 7.195], [3.093, 3.013, 12.739], [10.314, 5.873, 9.437], [4.222, 6.594, 6.689], [0.168, 4.338, 11.519], [7.645, 3.688, 10.946], [10.227, 4.294, 7.345], [6.672, 10.283, 8.722], [4.84, 9.064, 11.413], [0.889, 3.62, 14.005], [5.058, 1.201, 6.343], [8.929, 8.43, 13.997], [3.952, 9.093, 5.944], [10.111, 10.516, 9.888], [4.401, 7.62, 5.408], [2.312, 8.982, 5.986], [0.42, 6.954, 7.122], [4.088, 8.102, 19.98], [8.428, 6.353, 7.621], [4.276, 3.069, 9.7], [5.656, 6.439, 7.431], [0.734, 1.877, 11.324], [4.059, 3.789, 8.284], [2.308, 1.872, 11.675], [3.206, 1.99, 10.33], [7.133, 3.218, 9.494], [4.502, 2.638, 5.892], [7.608, 0.792, 7.824], [0.862, 3.185, 7.82], [8.03, 2.126, 8.695], [7.257, 7.318, 11.188], [6.041, 7.712, 17.262], [0.883, 4.974, 10.242], [9.959, 5.845, 7.861], [2.048, 3.235, 6.72], [8.83, 7.593, 11.324], [10.395, 0.1, 8.257], [6.869, 6.961, 9.676], [1.39, 3.783, 9.247], [3.802, 5.15, 6.088], [4.448, 9.753, 9.997], [4.769, 10.081, 12.672], [8.996, 0.065, 7.394], [9.986, 5.916, 13.446], [4.558, 3.836, 12.354], [0.916, 9.347, 7.996], [10.287, 4.375, 13.07], [8.436, 1.333, 11.352], [6.376, 8.634, 11.481], [6.688, 1.162, 6.508], [4.357, 4.253, 10.812], [2.917, 7.122, 7.604], [6.846, 6.176, 12.241], [4.19, 10.812, 19.404], [1.816, 1.512, 19.273], [3.678, 9.464, 17.14], [7.191, 0.944, 23.413], [2.458, 3.033, 15.036], [2.361, 6.593, 13.675], [9.121, 6.72, 21.773], [3.94, 5.264, 18.029], [10.186, 2.973, 18.209], [10.385, 4.68, 21.032], [4.095, 4.188, 15.735], [8.876, 10.461, 14.387], [5.749, 0.905, 15.551], [9.36, 1.776, 15.61], [2.94, 0.635, 17.783], [10.46, 8.371, 17.237], [0.643, 3.048, 20.1], [5.719, 6.52, 22.282], [9.315, 11.003, 18.822], [5.992, 3.059, 20.592], [4.394, 3.135, 19.32], [4.032, 10.111, 22.241], [7.367, 0.625, 18.763], [10.774, 6.599, 20.338], [8.058, 8.298, 21.067], [9.614, 8.338, 19.536], [9.676, 9.966, 16.195], [6.973, 9.699, 15.112], [7.104, 5.521, 23.256], [3.382, 6.882, 15.978], [0.824, 8.221, 21.537], [5.951, 10.562, 22.222], [7.458, 6.489, 18.419], [6.927, 9.213, 19.487], [7.865, 3.386, 21.323], [9.197, 5.68, 18.88], [7.417, 1.441, 13.9], [9.394, 4.687, 16.063], [2.443, 3.183, 21.158], [6.796, 6.711, 20.354], [3.196, 1.255, 20.985], [6.517, 8.591, 22.393], [6.095, 7.191, 14.57], [8.193, 3.442, 15.242], [0.815, 6.802, 18.189], [6.837, 0.976, 20.605], [5.077, 4.807, 21.259], [6.763, 2.564, 18.718], [3.965, 7.252, 22.785], [3.274, 4.782, 20.057], [1.816, 4.684, 16.293], [10.401, 1.169, 17.198], [9.0, 9.977, 21.684], [10.344, 1.512, 21.128], [6.183, 10.526, 17.317], [9.356, 3.107, 23.362], [8.471, 7.559, 16.772], [2.292, 6.346, 20.75], [4.912, 1.998, 21.809], [5.014, 8.989, 18.514], [6.588, 2.575, 16.128], [8.634, 1.636, 22.243], [0.995, 7.913, 15.623], [10.631, 10.039, 20.406], [8.758, 4.763, 22.458], [1.691, 1.688, 16.306], [1.03, 9.929, 18.046], [6.673, 4.98, 17.611], [2.915, 8.379, 21.54], [1.91, 10.31, 21.289], [10.598, 4.909, 17.572], [5.315, 3.523, 17.52], [2.256, 7.123, 12.011], [1.593, 4.461, 18.991], [7.551, 2.519, 12.321], [7.026, 8.048, 15.787], [10.053, 10.585, 12.789], [0.823, 8.123, 12.109], [2.102, 5.889, 10.796], [6.952, 4.749, 14.474], [4.704, 5.178, 13.24], [9.79, 7.545, 12.787], [5.762, 2.792, 12.599], [4.317, 1.807, 16.884]]}, "run_times": ["melt and quench of 2 cells with the learned potential PET-MAD, 64 runs (156 atoms): 2,518 to 5,607 s each on 4 vCPUs (AMD EPYC, Intel Xeon).", "r²SCAN relaxation, 128 runs (156 atoms): 89 to 1,239 s each on 16 vCPUs (AMD EPYC, Intel Xeon).", "HSE06 single point, 3 runs (156 atoms): 444 to 1,556 s each on 16 vCPUs (AMD EPYC, Intel Xeon)."]}